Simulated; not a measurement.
{"formula": "Sr2Ru2Ga2C", "space_group": "C2/m", "property": "Bader charges", "method": {"name": "r²SCAN, with Bader's analysis of the density", "program": "our DFT code", "known_error": "In our tests on over 100 crystals, our DFT code's and VASP's mean charges of an element differed by 0.01 e in the median, and by about 0.3 e at most, in perchlorates, where our DFT code's match a calculation with all the electrons."}, "notes": ["A Bader charge is not an oxidation state: in a salt it's usually smaller, and in an alloy it also counts how the atoms share the space.", "Our own script averages the atoms' charges, and gives any maximum of the density on a bond between two like atoms of a non-metal or metalloid to those atoms.", "Electrons between the atoms, as in an electride, count as an atom's unless the density has a maximum there."], "structure": {"cell": {"a": 11.515, "b": 4.34, "c": 7.595, "beta": 130.02}, "sites": [["Sr", "4i", 0.4384, 0, 0.6968], ["Ru", "4i", 0.1901, 0, 0.0838], ["Ga", "4i", 0.1806, 0, 0.7453], ["C", "2a", 0, 0, 0]], "relaxed_in": "r²SCAN", "starting_structure": "a calculated one from the Alexandria database"}, "values": {"mean_charges_e": {"Sr": 1.4, "Ru": -0.54, "Ga": -0.37, "C": -0.98}, "mean_basin_volumes_Å3": {"Sr": 19.3, "Ru": 22.7, "Ga": 23.4, "C": 14.6}}, "ground_state": {"method": "r²SCAN", "program": "our DFT code", "energy_above_hull_meV_per_atom": 0, "magnetic_order": "none"}, "run_times": {"this_property": ["Our DFT code, r²SCAN single point with Bader charges (7 atoms, 672 k-points): 12 s on 16 vCPUs (AMD EPYC)."]}}